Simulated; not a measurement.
{"formula": "CaScMg2", "space_group": "P4/mmm", "property": "magnetic ground state among collinear orders", "method": {"name": "r²SCAN", "program": "dft", "known_error": "On metals with no moment on V to Ni or in an f shell in our tests, it told rightly whether a magnet has a net moment or is an antiferromagnet in 4 of 7, gave moments to 7 of 18 that have no magnetic order, and made weak magnets' moments several times too large. Its competing phases and elements may have used any of our builds. Put on one zero, their energies agreed within 0.13 meV per atom in nine of ten, but about one magnetic run in fifty ended in another state."}, "notes": ["The moments are spins alone, and a site's is that within a sphere whose radius is about 0.4 of its atom's shortest bond."], "caution": "Some of these results are doubtful; see the notes after them.", "values": {"magnetic_order": "ferromagnetic", "kind_of_order_is_decided_in_this_method": false, "net_moment_μB_per_formula_unit": 0.28, "magnetisation_T": 0.031, "site_moments_μB": {"Sc": 0.19}, "spin_polarisation_at_fermi_level_percent": -13, "list_of_orders": [{"order": "spins opposed in all of the Sc–Sc pairs at 7.70 Å", "energy_meV_per_magnetic_atom": -0.9}, {"order": "parallel spins", "energy_meV_per_magnetic_atom": 0}, {"order": "no moments", "energy_meV_per_magnetic_atom": 14.1}]}, "structure": {"cell": {"a": 3.749, "c": 7.68}, "sites": [["Ca", "1a", 0, 0, 0], ["Sc", "1b", 0, 0, 0.5], ["Mg", "2h", 0.5, 0.5, 0.2816]], "relaxed_in": "r²SCAN", "starting_structure": "a calculated one from the Alexandria database"}, "ground_state": {"method": "r²SCAN", "program": "dft", "energy_above_hull_meV_per_atom": 59}, "notes_on_the_results": {"notes": ["By their coarse meshes of k-points, the list's energies can be several meV off.", "The polarisation is averaged over about 0.1 eV, and is negative since it favours the minority spin.", "The magnetic order is undecided, since the lowest states are too close to rank with confidence. The values are for one of them. DFT often gives a metal weak moments that the real one lacks, so this one's may not be real.", "This is the lowest state found from eight collinear starts. The list's distances and energies, per Sc, are from rougher runs with fewer k-points, on the structure relaxed from parallel spins. With the full k-points, and relaxed only where that promised a gain, the best other state lies 0.4 meV per Sc higher."]}}